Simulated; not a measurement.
{"formula": "AgCu2NbSe4", "space_group": "P-42m", "property": "point defect", "of": {"defect": "Ti on Nb's site"}, "method": {"name": "HSE06 supercell at one k-point, with the atoms held where r²SCAN+rVV10 left them after a search in PBEsol, and corrected for its size", "program": "VASP 6.6.1, with our DFT code for the band gap and the permittivities, and pydefect 0.10.1 for the correction"}, "notes": ["Charges from +1 to −1 were calculated, in a supercell of 48 atoms whose images lie 10.0 Å apart. There, at one mean-value k-point, away from Γ, VASP relaxed nine defect structures with PBEsol, and then, with r²SCAN+rVV10, the best at each charge that the defect held. A relaxation stops, often at its first step in the second functional, once it is predicted to gain under 4 meV more in the first or 8 meV in the second, and that gain is counted. One that runs out of steps may have up to 50 meV left. The size correction (after Kumagai and Oba) uses a static permittivity of 6.4 to 7.2 by axis.", "Where Ti has a partly filled d or f shell, its levels are less sure, since its structures and spins come from semilocal functionals, and a hybrid too can misplace such a shell.", "Only the nearest neighbours are listed, so longer bonds may be left out.", "The remaining notes are on the crystal's structure and ground state.", "r²SCAN+rVV10 puts Cu's and Ag's filled d levels too high, so such a compound's gap is typically 0.6 to 1.1 eV too narrow, and can close."], "caution": "Some of these results are doubtful; see the notes after them.", "structure": {"cell": {"a": 5.649, "c": 6.034}, "sites": [["Ag", "1a", 0, 0, 0], ["Cu", "2f", 0.5, 0, 0.5], ["Nb", "1c", 0, 0, 0.5], ["Se", "4n", 0.2566, 0.2566, 0.274]], "relaxed_in": "r²SCAN+rVV10", "starting_structure": "a calculated one, made by putting other elements into a structure from the Materials Project or the Crystallography Open Database and relaxing it with the learned potential PET-OMat"}, "values": {"host_band_gap_eV": 2.02, "stable_charges": [0, -1], "transition_levels": [{"charges": "0/-1", "above_valence_band_eV": null, "below_conduction_band_eV": null}]}, "ground_state": {"method": "r²SCAN+rVV10", "program": "our DFT code", "energy_above_hull_meV_per_atom": 0, "magnetic_order": "none"}, "notes_on_the_results": {"notes": ["VASP then ran HSE06 on three of the defect's structures and on the perfect cell, with the atoms held. Those are the states that were stable in r²SCAN or might become so, with any other spin that lay lowest in PBEsol but that neither of the two could hold, and the hybrid hasn't tested any other charge. The valence-band top is the perfect cell's highest level, moved by r²SCAN's step from its k-point to the true top, and the gap of 2.0 eV is HSE06's by our DFT code.", "A carrier is widely spread in the hybrid. In so small a cell its exchange with itself and the size correction then make its level too deep, so that isn't settled. In our tests such acceptors came out 0.15 to 0.35 eV deeper than measured.", "As the Fermi level rises through the gap, the defect's charge goes from 0 to −1. (0/−1) isn't settled, and came out 0.39 eV above the valence-band top and 1.63 eV below the conduction-band bottom. No positive state was found to be stable in the gap (though the crossing (+1/0) lies only 0.05 eV inside the valence band).", "Counting from the valence-band top, the study from r²SCAN+rVV10's energies, in the same gap, has (0/−1) at 0.23 eV.", "At a charge of −1, it has 4 Se at 2.45 Å and 4 Cu at 2.81 Å, where Nb had 4 Se at 2.46 Å and 4 Cu at 2.82 Å. At a charge of 0, with one unpaired electron, it has 4 Se at 2.44 Å and 4 Cu at 2.81 Å, where Nb had 4 Se at 2.46 Å and 4 Cu at 2.82 Å.", "At a charge of 0 a carrier has a wide orbital, which in so small a cell gains up to 0.11 eV too much by exchange with itself, so it may be bound that much less."], "on_the_method": {"known_error": "Only two deep acceptors' levels were checked, which were 0.06 and 0.13 eV deeper than measured."}}, "run_times": {"this_property": ["Our DFT code, r²SCAN single point, 2 runs (8 atoms): 7 s (48 k-points) and 19 s (192 k-points) on 4 vCPUs (AMD EPYC).", "Our DFT code, r²SCAN single point with band energies, 2 runs (8 atoms, 48 k-points): 14 s (bands at 20 k-points) and 38 s (bands at 41 k-points) on 4 vCPUs.", "Our DFT code, HSE06 single point with band energies (8 atoms, 5×5×5 k-mesh, bands at 7 k-points): 2.3 min on 16 vCPUs (Intel Xeon).", "Our DFT code, r²SCAN single point with band energies (8 atoms, 5×5×5 k-mesh, bands at 4 k-points): 8 s on 4 vCPUs (AMD EPYC).", "Our DFT code, r²SCAN DFPT Γ-point phonons, permittivity and Born charges with their ground state (8 atoms, 5×5×5 k-mesh, further k-points of its own for the field's response): 36 s on 16 vCPUs (Intel Xeon).", "pydefect, finite-size charge corrections, 13 runs: 2 to 3 s each on 4 vCPUs (AMD EPYC), summing to 27 s.", "Its runs, timed or not, include those on the perfect crystal, and the semilocal search for the defect's structures."]}}